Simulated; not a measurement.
{"formula": "Rb2SeI4", "space_group": "I4/mmm", "property": "relaxed structure and formation energy", "method": {"name": "r²SCAN+rVV10", "program": "dft"}, "notes": ["A learned potential took the relaxation's first steps, and DFT finished it. No distortion of lower symmetry was looked for, except any that an order of spins or orbitals brings, so the crystal may be unstable against one.", "The values with spin–orbit coupling rest on a further run, with no atom moved. All the others leave it out.", "The hull is built from a list of measured and predicted phases of these elements, in the same method. Most of those were relaxed by a learned potential and then loosely by DFT, which in a few left the potential's cell as it was.", "The formation energy is relative to bcc Rb, trigonal Se and solid I₂.", "Our list of phases has no other structure of this formula, so none was compared.", "The gap of a halide in r²SCAN+rVV10 is typically 25 to 35% too narrow, by our tests."], "values": {"formation_energy_eV_per_atom": -0.962, "energy_above_hull_meV_per_atom": 44, "cohesive_energy_eV_per_atom": 2.42, "band_gap_eV": 1.62, "gap_is_direct": false, "least_direct_gap_eV": 1.71, "density_g_per_cm3": 4.01, "volume_Å3_per_atom": 44.77, "magnetic_order": "none", "formation_energy_with_spin_orbit_eV_per_atom": -0.953, "band_gap_with_spin_orbit_eV": 1.6, "least_direct_gap_with_spin_orbit_eV": 1.66, "dimensions_of_bonding": 3, "is_polar": false, "nearest_neighbours_Å": {"Se–I": 2.83, "Rb–I": 3.72}, "neighbours": {"Rb": "8 I at 3.72 Å [RbI₈ cube]", "Se": "4 I at 2.83 Å [SeI₄ square]", "I": "1 Se at 2.83 Å and 4 Rb at 3.72 Å"}, "lowest_mixture_of_other_formulas": [{"formula": "RbI3", "space_group": "Pnma", "share_of_atoms": 0.571, "formation_energy_eV_per_atom": -0.905, "structure_is_from": "the Materials Project"}, {"formula": "RbI", "space_group": "Fm-3m", "share_of_atoms": 0.286, "formation_energy_eV_per_atom": -1.71, "structure_is_from": "the Materials Project"}, {"formula": "Se", "share_of_atoms": 0.143}], "energy_above_that_mixture_meV_per_atom": 44}, "structure": {"cell": {"a": 8.162, "c": 9.408}, "sites": [["Rb", "4d", 0, 0.5, 0.25], ["Se", "2a", 0, 0, 0], ["I", "8h", 0.2448, 0.2448, 0]], "relaxed_in": "r²SCAN+rVV10", "before_relaxation": {"source": "a calculated one from the Alexandria database", "space_group": "I4/mmm", "cell": {"a": 8.375, "c": 9.878}, "sites": [["Rb", "4d", 0, 0.5, 0.25], ["Se", "2a", 0, 0, 0], ["I", "8h", 0.2396, 0.2396, 0]]}}, "notes_on_the_results": {"notes": ["The relaxed crystal is itself among the listed phases, one from Alexandria.", "No moments survive from a start with parallel spins.", "The band gap is indirect, from the zone-boundary point k = (0.5, 0.5, 0) to a point near k = (0.5, 0, 0). The least direct gap lies at a point near k = (0.48, 0, 0). Here k is in the reciprocal axes of the conventional cell."], "on_the_method": {"known_error": "On compounds with a large volume per atom in our tests, it missed measured formation enthalpies by 0.06 eV per atom and volumes by 1.7% on average. Its competing phases and elements may have used any of our builds. Put on one zero, their energies agreed within 0.13 meV per atom in nine of ten, but about one magnetic run in fifty ended in another state."}}, "run_times": {"relaxation_and_ground_state": ["The learned potential PET-MAD, first guess at the structure, which DFT may not use (7 atoms): 10 s on 4 vCPUs (Intel Xeon).", "r²SCAN+rVV10 single point, 2 runs (7 atoms, 3×3×3 k-mesh): 9 s and 12 s (spin-polarised) on 4 vCPUs (Intel Xeon).", "r²SCAN+rVV10 relaxation (7 atoms, 3×3×3 k-mesh, 6 steps): 8 s on 4 vCPUs (AMD EPYC).", "r²SCAN+rVV10 relaxation (7 atoms, 5×5×5 k-mesh, 5 steps): 7 s on 16 vCPUs (AMD EPYC).", "r²SCAN+rVV10 single point with band energies, 2 runs (7 atoms, 3×3×3 k-mesh): 6 s (bands at 12 k-points) and 9 s (bands at 39 k-points) on 4 vCPUs (AMD EPYC).", "r²SCAN+rVV10+SOC single point with band energies (7 atoms, 3×3×3 k-mesh, bands at 11 k-points): 6 s on 16 vCPUs (AMD EPYC).", "Together these used 7.1 vCPU-minutes."]}}